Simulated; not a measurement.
{"formula": "CaPtInSn", "space_group": "Amm2", "property": "Mössbauer parameters", "of": {"nucleus": "119Sn"}, "method": {"name": "r²SCAN", "program": "dft", "known_error": "In our tests its isomer shifts missed 27 measured ones by 0.12 mm/s on average, and its splittings were typically a quarter off, and too large for tin(II)."}, "notes": ["The parameters are for atoms at rest. Velocities are for the γ ray of 23.87 keV. The splitting has the sign of eQVzz, for the excited level's tabulated quadrupole moment Q of −132 mb (Stone, IAEA, INDC(NDS)-0833, 2021).", "The isomer shift is against CaSnO₃ or SnO₂, from the density at the nucleus by a straight line that is fitted to the measured shifts of 27 sites. How well it ranks similar crystals hasn't been tested.", "Spin–orbit coupling is left out, which can move the gradients at and beside Pt, In and Sn. In our tests it moved some heavy elements' by next to nothing, and Bi's in Bi₂Se₃ by over half."], "structure": {"cell": {"a": 7.6, "b": 4.411, "c": 10.807}, "sites": [["Ca", "2a", 0, 0, 0], ["Ca", "2b", 0.5, 0, 0.1395], ["Pt", "2a", 0, 0, 0.2806], ["Pt", "2b", 0.5, 0, 0.8571], ["In", "4c", 0.2997, 0, 0.4297], ["Sn", "4c", 0.2023, 0, 0.7125]], "relaxed_in": "r²SCAN", "starting_structure": "a calculated one from the Open Quantum Materials Database"}, "values": {"sites": {"Sn": {"isomer_shift_mm_per_s": 1.83, "quadrupole_splitting_mm_per_s": -0.7, "Vzz_1e21_V_per_m2": 7.96, "asymmetry": 0.65, "Vzz_axis": "at 63° to its shortest bond (to Pt)"}}}, "ground_state": {"method": "r²SCAN", "program": "dft", "energy_above_hull_meV_per_atom": 0, "magnetic_order": "none"}, "notes_on_the_results": {"notes": ["By Löwdin's projections, Sn's valence shell holds 1.38 s and 2.83 p electrons, of which the p orbital along the axis of Vzz holds 0.88 electrons, and the two across it 0.98 each on average. These counts move charge from anions to cations, so they compare only between sites with like neighbours, and to about 0.03 electron. In our tests an imbalance of under 0.2 electron followed the gradient poorly. In a few test crystals an s electron was worth about +3.6 mm/s of shift, and a p electron −0.4."]}, "run_times": {"this_property": ["r²SCAN single point with electric field gradients, 2 runs (8 atoms): 18 s (1,080 k-points) and 44 s (2,240 k-points) on 16 vCPUs (AMD EPYC).", "r²SCAN single point (8 atoms, 540 k-points): 48 s on 4 vCPUs (AMD EPYC).", "Together these used 20 vCPU-minutes."]}}